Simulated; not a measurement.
{"formula": "Lu2(SO4)3", "space_group": "R-3c", "property": "lattice thermal conductivity", "of": {"temperature_K": 300}, "method": {"name": "the phonons' Boltzmann equation with three-phonon, four-phonon and isotope scattering, and wave-like tunnelling between branches, on forces from r²SCAN", "program": "The DFT code, phono3py 4.13 and FourPhonon 1.3, with our own scripts for the force constants", "known_error": "In our tests near 300 K, some in PBEsol, crystals that were too anharmonic for this method or had imaginary modes came out at 0.3 to 4 times the measured value."}, "notes": ["The crystal is taken as perfectly ordered, and any mixing of its elements on one kind of site, as in a solid solution, would usually lower the conductivity, and greatly if their masses differ widely.", "An element's sites are numbered in the order in which the structure lists them.", "Wavevectors q are in the reciprocal axes of the conventional cell.", "The remaining notes are on the crystal's structure and ground state.", "The gap in r²SCAN is typically 20 to 30% too narrow, by our tests."], "caution": "Some of these results are doubtful; see the notes after them.", "values": {"conductivity_W_per_m_K": null}, "structure": {"cell": {"a": 9.074, "c": 23.416}, "sites": [["Lu", "12c", 0, 0, 0.1438], ["S", "18e", 0.2855, 0, 0.25], ["O", "36f", 0.0283, 0.2071, 0.1993], ["O", "36f", 0.0296, 0.2122, 0.9081]], "relaxed_in": "r²SCAN", "starting_structure": "a calculated one from the Materials Project"}, "ground_state": {"method": "r²SCAN", "program": "dft", "energy_above_hull_meV_per_atom": 0, "magnetic_order": "none"}, "notes_on_the_results": {"notes": ["The conductivity isn't settled, since at 300 K the calculated widths of its phonons are on average 53.9% of their frequencies, counting none as over 100%, and we trust this perturbation theory only up to 8%. Without four-phonon scattering, whose calculated rates are unsure once they are so high, the mean width would be 24.5%. The fitted force constants give no imaginary phonon.", "The solution itself came to 1.79 W/(m K), as a mean over directions. That and the figures below may be far off, and count as no values. In our tests, crystals that were too anharmonic mostly came out at 0.4 to 0.9 times their measured conductivities, but CuI at 4 times. The force constants were fitted to the forces in 44 randomly displaced supercells, with Born charges found by perturbation theory with r²SCAN.", "By direction, the solution came to 1.70 W/(m K) in the plane of a and b, and 1.97 along c.", "The heat capacity is 1.65 MJ/(m³ K). In displacements as large as classical thermal motion's, the cubic forces are 12% of the harmonic ones. The strongest bonds set that figure, which says little of a loosely held atom. Over all the modes, most of which carry little heat, the phonons' widths are on average 53.9% of their frequencies, and would be 24.5% without four-phonon scattering. Four-phonon collisions make 55% of the scattering of those that carry the heat.", "Half of the heat is carried by phonons below 253 cm⁻¹, and nine tenths below 592, in a spectrum that reaches 1275 and whose widest gap runs from 656 to 1076. Half is carried by free paths of over 0.13 nm, in modes that hold 12% of the heat capacity. Half is carried by phonons that are faster than 1.1 km/s, and half by those that live longer than 0.20 ps. These medians follow whichever modes still carry the heat, so more scattering can raise them.", "By frequency, in steps of 100 cm⁻¹ from zero, the shares of the heat are 24, 19, 40, 0, 6, 5 and 5%, with 1% above 700. By branch, counted from the lowest at each wavevector, the first 6 carry 1, 2, 1, 2, 2 and 2%, and the other 96 together 90%.", "These are the 8 modes with the largest shares of the heat on this mesh of 225 wavevectors, each with its number of equivalent wavevectors, its frequency, speed and lifetime, and their joint share: branch 48 at q = (1/5, 1/5, 1), ×12, 280 cm⁻¹, 1.4 km/s, 0.37 ps, 1.4%; branch 48 at q = (1/5, 1/5, 2/3), ×12, 283 cm⁻¹, 1.6 km/s, 0.29 ps, 1.3%; branch 47 at q = (1/5, 1/5, 4/3), ×12, 277 cm⁻¹, 1.3 km/s, 0.36 ps, 1.2%; branch 48 at q = (1/5, 1/5, 4/3), ×12, 278 cm⁻¹, 1.3 km/s, 0.37 ps, 1.1%; branch 48 at q = (1/5, 1/5, 1/3), ×12, 286 cm⁻¹, 1.4 km/s, 0.31 ps, 1.1%; branch 48 at q = (0, 1/5, 1), ×6, 288 cm⁻¹, 2.0 km/s, 0.28 ps, 1.0%; branch 48 at q = (0, 1/5, 2/3), ×6, 290 cm⁻¹, 1.9 km/s, 0.29 ps, 1.0%; branch 4 at q = (0, 0, 1/3), ×2, 15 cm⁻¹, 2.9 km/s, 0.35 ps, 0.9%. The modes nearest Γ also stand for the longer waves that the mesh misses, so their shares, and those of the lowest frequencies, depend on the mesh. The four-phonon rates are sampled at random, so the lifetime and share of a mode that is scattered mostly that way can be far off.", "It would be 4% higher without four-phonon scattering, the same with one isotope of each element, and the same by relaxation times. Tunnelling between modes gives 99% of it, or 1.8 W/(m K), which is left out of the shares of the heat above. In grains of 100 nm, whose walls scatter every phonon, it is 1.79 W/(m K), or 100% as much. That includes 1.8 W/(m K) of tunnelling, which was calculated again with the walls' scattering added to the modes' widths. Of the heat in those grains, tunnelling aside, half is carried below 253 cm⁻¹ and nine tenths below 592, and the lowest three branches carry 4%. With tunnelling, the conductivity within such a grain is 1.70 W/(m K) along a, 1.70 along b and 1.97 along c. Tunnelling isn't calculated again for the mean values without four-phonon scattering and with one isotope of each element, but is held at 1.8 W/(m K).", "By the fitted force constants, the lowest optical mode at Γ is 7 cm⁻¹, moving the atoms mostly perpendicular to c, with 98% of its kinetic energy on O (66% on O2 and 32% on O1); and the lowest mode of the waves that double the cell, at q = (1/2, 0, 1/2), is 8 cm⁻¹, with 69% of its kinetic energy on O (35% on O2 and 34% on O1), 17% on Lu and 14% on S. Under 40 cm⁻¹ the fit can be off by tens of cm⁻¹, and can hide a weak instability. A mode can be low because its atoms are heavy, so these shares needn't show which atom is held most loosely.", "At 300 K its phonons are strongly damped. Heat then also shifts their frequencies, which is left out, and can change the value by a third or more. The widths and the four-phonon share may be too high, and the conductivity too low, since the crystal has stiff bonds, with phonons up to 1275 cm⁻¹, and where such bonds swing, as in a molecular ion, this method can overstate four-phonon scattering.", "In its harmonic spectrum, by frozen waves, a mode at Γ or on the zone's boundary is too soft, beside the calculation's noise, to be sure of its frequency or that it's real.", "The remaining notes are on the crystal's structure and ground state.", "An estimate puts this formula's other structure higher. It rests on a stored DFT result in the DFT code's r²SCAN+rVV10, shifted by a fit to the scale of the DFT code's r²SCAN. Only the shift depends on a structure that a learned potential relaxed."]}, "run_times": {"this_property": ["Drawing of randomly displaced supercells: 5 s on 4 vCPUs (AMD EPYC).", "r²SCAN single point, 48 runs: from 16 s (102 atoms, 2 k-points) to 2.5 min (170 atoms, 4 k-points) on 16 vCPUs (Intel Xeon), summing to 34 min.", "r²SCAN DFPT permittivity and Born charges with their ground state (34 atoms, 16 k-points, further k-points of its own for the field's response): 24 s on 16 vCPUs (Intel Xeon).", "phono3py and FourPhonon, phonon Boltzmann transport with three-phonon scattering and randomly sampled four-phonon processes, after a fit of force constants to given forces (34 atoms, 225 three-phonon q-points): 6.7 min on 16 vCPUs (Intel Xeon).", "Together these used 11 vCPU-hours."]}}